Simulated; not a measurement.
{"formula": "Pd2AgAu3In3", "space_group": "P-62m", "property": "relaxed structure and formation energy", "method": {"name": "r²SCAN", "program": "dft", "known_error": "On alloys and other crystals with few anions or none in our tests, it missed measured formation enthalpies by 0.05 eV per atom and volumes by 1.5% on average. Its competing phases and elements may have used any of our builds. Put on one zero, their energies agreed within 0.13 meV per atom in nine of ten, but about one magnetic run in fifty ended in another state."}, "notes": ["A learned potential took the relaxation's first steps, and DFT finished it. No distortion of lower symmetry was looked for, except any that an order of spins or orbitals brings, so the crystal may be unstable against one.", "The values with spin–orbit coupling rest on a further run, with no atom moved. All the others leave it out.", "The hull is built from a list of measured and predicted phases of these elements, in the same method. Most of those were relaxed by a learned potential and then loosely by DFT, which in a few left the potential's cell as it was.", "In our tests the cohesive energies of 22 transition metals missed by 0.4 eV per atom on average, and a compound carries its elements' errors in proportion.", "The states at the Fermi level are averaged over about 0.1 eV.", "The formation energy is relative to fcc Pd (ferromagnetic in r²SCAN, unlike the real metal; the moments lower that metal by about 10 meV per Pd atom), fcc Ag, fcc Au and tetragonal In.", "Our list of phases has no other structure of this formula, so none was compared."], "structure": {"cell": {"a": 7.9, "c": 3.021}, "sites": [["Pd", "2c", "1/3", "2/3", 0], ["Ag", "1b", 0, 0, 0.5], ["Au", "3f", 0.2974, 0, 0], ["In", "3g", 0.6234, 0, 0.5]], "relaxed_in": "r²SCAN", "before_relaxation": {"source": "a calculated one from the Alexandria database", "space_group": "P-62m", "cell": {"a": 8.032, "c": 3.012}, "sites": [["Pd", "2c", "1/3", "2/3", 0], ["Ag", "1b", 0, 0, 0.5], ["Au", "3f", 0.2986, 0, 0], ["In", "3g", 0.6251, 0, 0.5]]}}, "values": {"formation_energy_eV_per_atom": -0.243, "energy_above_hull_meV_per_atom": 102, "cohesive_energy_eV_per_atom": 3.41, "band_gap_eV": 0.0, "states_at_fermi_level_per_eV_per_atom": 0.27, "unenhanced_sommerfeld_coefficient_mJ_per_K2_per_mol_of_atoms": 0.64, "density_g_per_cm3": 12.78, "volume_Å3_per_atom": 18.14, "magnetic_order": "none", "formation_energy_with_spin_orbit_eV_per_atom": -0.242, "band_gap_with_spin_orbit_eV": 0.0, "states_at_fermi_level_with_spin_orbit_per_eV_per_atom": 0.28, "dimensions_of_bonding": 3, "is_polar": false, "nearest_neighbours_Å": {"Ag–Au": 2.79, "Pd–Au": 2.79, "Pd–In": 2.9}, "neighbours": {"Pd": "3 Au at 2.79 Å, 6 In at 2.90 Å and 2 Pd at 3.02 Å", "Ag": "6 Au at 2.79 Å, 3 In at 2.98 Å and 2 Ag at 3.02 Å", "Au": "2 Pd at 2.79 Å, 2 Ag at 2.79 Å, 6 In (2 at 2.99 and 4 at 3.11 Å) and 2 Au at 3.02 Å [anticuboctahedron]", "In": "4 Pd at 2.90 Å, 1 Ag at 2.98 Å, 6 Au (2 at 2.99 and 4 at 3.11 Å) and 2 In at 3.02 Å"}, "lowest_mixture_of_other_formulas": [{"formula": "AuIn", "space_group": "Cmcm", "share_of_atoms": 0.296, "formation_energy_eV_per_atom": -0.28, "structure_is_from": "our own calculations"}, {"formula": "Pd2AuIn", "space_group": "P4/mmm", "share_of_atoms": 0.296, "formation_energy_eV_per_atom": -0.478, "structure_is_from": "OQMD"}, {"formula": "AgAu", "space_group": "P4/mmm", "share_of_atoms": 0.222, "formation_energy_eV_per_atom": -0.079, "structure_is_by_analogy": true}, {"formula": "Pd2In3", "space_group": "P-3m1", "share_of_atoms": 0.185, "formation_energy_eV_per_atom": -0.556, "structure_is_from": "the Materials Project"}], "energy_above_that_mixture_meV_per_atom": 102}, "notes_on_the_results": {"notes": ["No lower state came from starting with parallel or opposed spins."]}, "run_times": {"relaxation_and_ground_state": ["The learned potential PET-MAD, first guess at the structure, which DFT may not use (9 atoms): 10 s on 4 vCPUs (Intel Xeon).", "r²SCAN single point, 10 runs: from 17 s (9 atoms, 300 k-points, light settings) to 63 s (18 atoms, 150 k-points, spin-polarised, light settings) on 4 vCPUs (Intel Xeon), summing to 5.8 min.", "r²SCAN single point (18 atoms, 216 k-points, spin-polarised, light settings): 69 s on 16 vCPUs (Intel Xeon).", "r²SCAN relaxation (9 atoms, 300 k-points, 8 steps): 48 s on 4 vCPUs (Intel Xeon).", "r²SCAN relaxation (9 atoms, 784 k-points, 6 steps): 41 s on 16 vCPUs (Intel Xeon).", "r²SCAN single point with band energies (9 atoms, 325 k-points, bands at 156 k-points): 28 s on 16 vCPUs (Intel Xeon).", "r²SCAN single point with density of states (9 atoms, 160 k-points, 1,280-point k-mesh for the density of states): 42 s on 4 vCPUs (Intel Xeon).", "r²SCAN+SOC single point with density of states (9 atoms, 160 k-points, 1,280-point k-mesh for the density of states): 46 s on 16 vCPUs (Intel Xeon).", "Together these used 79 vCPU-minutes."]}}